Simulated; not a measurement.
{"formula": "LaScP", "space_group": "P4/nmm", "property": "relaxed structure and formation energy", "method": {"name": "r²SCAN", "program": "dft", "known_error": "On compounds other than oxides and halides in our tests, it missed measured formation enthalpies by 0.06 eV per atom and volumes by 1.6% on average. Its competing phases and elements may have used any of our builds. Put on one zero, their energies agreed within 0.13 meV per atom in nine of ten, but about one magnetic run in fifty ended in another state."}, "notes": ["A learned potential took the relaxation's first steps, and DFT finished it. No distortion of lower symmetry was looked for, except any that an order of spins or orbitals brings, so the crystal may be unstable against one.", "The hull is built from a list of measured and predicted phases of these elements, in the same method. Most of those were relaxed by a learned potential and then loosely by DFT, which in a few left the potential's cell as it was.", "In our tests the cohesive energies of 22 transition metals missed by 0.4 eV per atom on average, and a compound carries its elements' errors in proportion.", "The states at the Fermi level are averaged over about 0.1 eV.", "r²SCAN can give a metal moments that are too large, or that the real one lacks, and can choose the wrong order."], "values": {"formation_energy_eV_per_atom": -1.18, "energy_above_hull_meV_per_atom": 41, "cohesive_energy_eV_per_atom": 4.96, "band_gap_eV": 0.0, "states_at_fermi_level_per_eV_per_atom": 0.4, "unenhanced_sommerfeld_coefficient_mJ_per_K2_per_mol_of_atoms": 0.95, "density_g_per_cm3": 5.01, "volume_Å3_per_atom": 23.73, "magnetic_order": "ferromagnetic", "kind_of_order_is_decided_in_this_method": true, "net_moment_μB_per_formula_unit": 0.95, "dimensions_of_bonding": 3, "is_polar": false, "nearest_neighbours_Å": {"Sc–P": 2.79, "La–P": 3.11}, "neighbours": {"La": "5 P (4 at 3.11 and 1 at 3.51 Å), 4 Sc at 3.58 Å and 4 La at 3.82 Å", "Sc": "4 P at 2.79 Å, 4 Sc at 2.93 Å and 4 La at 3.58 Å [ScP₄ tetrahedron, angles 96 to 117°]", "P": "4 Sc at 2.79 Å and 5 La (4 at 3.11 and 1 at 3.51 Å)"}, "lowest_mixture_of_other_formulas": [{"formula": "La6P5", "space_group": "C2/m", "share_of_atoms": 0.611, "formation_energy_eV_per_atom": -1.673, "structure_is_from": "Alexandria"}, {"formula": "Sc3P", "space_group": "Pnma", "share_of_atoms": 0.222, "formation_energy_eV_per_atom": -0.893, "structure_is_from": "the Materials Project"}, {"formula": "Sc", "share_of_atoms": 0.167}], "energy_above_that_mixture_meV_per_atom": 41}, "structure": {"origin_choice": 2, "cell": {"a": 4.145, "c": 8.289}, "sites": [["La", "2c", 0.25, 0.25, 0.3518], ["Sc", "2a", 0.75, 0.25, 0], ["P", "2c", 0.25, 0.25, 0.7748]], "relaxed_in": "r²SCAN", "before_relaxation": {"source": "a calculated one from the Alexandria database", "space_group": "P4/nmm", "origin_choice": 2, "cell": {"a": 4.157, "c": 8.16}, "sites": [["La", "2c", 0.25, 0.25, 0.3519], ["Sc", "2a", 0.75, 0.25, 0], ["P", "2c", 0.25, 0.25, 0.7709]]}}, "notes_on_the_results": {"notes": ["Through its 5 P, La shares edges with 8 La and 4 Sc, and corners with 4 La (La–P–La 141°) and 12 Sc. Through its 4 P, Sc shares edges with 4 La and 4 Sc, and corners with 12 La and 4 Sc (Sc–P–Sc 96°).", "The formation energy is relative to double hcp La, hcp Sc (ferromagnetic in r²SCAN, unlike the real metal; the moments lower that metal by about 40 meV per Sc atom) and black P (measured enthalpies usually start from red P or else from white P, which lies higher).", "Another structure of this formula, one built by analogy with a form of LaScSb, in space group I4/mmm, lies 1 meV per atom below the crystal, which counts as a tie, and has nearly the same volume."]}, "run_times": {"relaxation_and_ground_state": ["The learned potential PET-MAD, first guess at the structure, which DFT may not use (6 atoms): 10 s on 4 vCPUs (Intel Xeon).", "r²SCAN single point, 13 runs: from 7 s (6 atoms, 294 k-points, light settings) to 2.1 min (6 atoms, 576 k-points, spin-polarised) on 4 vCPUs (Intel Xeon), summing to 6.5 min.", "r²SCAN single point, 7 runs (12 atoms, spin-polarised): from 6 s (196 k-points, light settings) to 36 s (150 k-points, light settings) on 16 vCPUs, summing to 2.5 min.", "r²SCAN relaxation, 5 runs (spin-polarised): from 11 s (6 atoms, 294 k-points, 5 steps) to 31 s (12 atoms, 288 k-points, 3 steps) on 16 vCPUs, summing to 1.9 min.", "r²SCAN single point with band energies (6 atoms, 576 k-points, bands at 160 k-points, spin-polarised): 13 s on 16 vCPUs (AMD EPYC).", "Together these used 1.7 vCPU-hours."]}}